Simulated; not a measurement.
{"formula": "ScZrFeNi", "space_group": "P4mm", "property": "optical response and colour of a metal", "method": {"name": "r²SCAN", "program": "dft", "known_error": "In our tests on 21 metals, its reflectance near 633 nm missed the measured one by 4 percentage points in the median, but by 19 to 28 in copper, TiN and AuAl₂, and in an earlier test by 38 in VN."}, "notes": ["The spectrum is that of independent particles, without local fields or spin–orbit coupling. The free electrons' damping isn't calculated, but taken as 0.1 eV. The transitions between bands are smeared by 0.1 eV, and their lifetimes, which would smooth peaks and dips, are left out.", "A reflectance is a flat surface's at normal incidence, and the colour is that of its mirror reflection in daylight. They and ε are means over polarisations. The film is free-standing and has that mean ε, and the sunlight is AM1.5G. The sphere is far smaller than the wavelength, and a value for a range is a mean over photon energy.", "These are the figures of the magnetic order that is given, and can change much with that order. The plasma energy and colour can be far off if the moments are false.", "The lowest plasmon is taken as the first energy at which ε₁ rises through zero with an ε₂ under 2, or under 5 if that zero is sharp. The strongest peak of energy loss can lie far higher. Over 8 eV ε₁ often grazes zero, so the plasmon can be many eV wide, and another zero could have counted. Its energy hasn't been tested against measurement.", "The remaining notes are on the crystal's structure and ground state.", "r²SCAN puts the magnetic metals Cr, Fe and Co too low in energy beside many of their compounds, so one that has been made can seem unstable, most of all where that element is among its competing phases.", "r²SCAN can give a metal moments that are too large, or that the real one lacks, and can choose the wrong order."], "values": {"unscreened_plasma_energy_of_free_electrons_eV": 4.78, "least_unscreened_plasma_energy_over_polarisations_eV": 4.43, "polarisation_of_plasmon_and_onset": "across c", "lowest_plasmon_eV": 13.82, "interband_onset_eV": null, "reflectance_percent": {"450 nm": 47, "550 nm": 47, "633 nm": 51, "650 nm": 52}, "permittivity_at_633_nm": {"ε1": -0.08, "ε2": 17}, "interband_ε2": {"0.5 eV": 38, "0.75 eV": 35, "1 eV": 29, "1.25 eV": 28, "1.5 eV": 23, "2 eV": 16, "3 eV": 15, "5 eV": 11}, "plasmonic_quality_−ε1/ε2_at_633_nm": 0.01, "colour_CIELAB": {"L*": 75, "a*": 2, "b*": 2, "C*": 3}, "sunlight_absorbed_by_an_opaque_piece_percent": 43, "daylight_through_a_10_nm_film_percent": 28, "width_of_hyperbolic_range_eV": 0.0, "absorption_of_a_small_sphere_in_water_um2_per_um3": {"400 to 700 nm": 15, "700 to 1350 nm": 5.7}, "mean_interband_ε2_from_800_to_2500_nm": 30}, "structure": {"cell": {"a": 3.186, "c": 6.314}, "sites": [["Sc", "1a", 0, 0, 0], ["Zr", "1a", 0, 0, 0.4904], ["Fe", "1b", 0.5, 0.5, 0.2576], ["Ni", "1b", 0.5, 0.5, 0.7421]], "relaxed_in": "r²SCAN", "starting_structure": "a calculated one from the Alexandria database"}, "ground_state": {"method": "r²SCAN", "program": "dft", "energy_above_hull_meV_per_atom": 117, "magnetic_order": "ferromagnetic"}, "notes_on_the_results": {"notes": ["The free electrons' plasma energy is 4.78 eV (5.0 across c and 4.4 along c). The plasmon is given for light polarised across c, where the crystal conducts best. That polarisation's ε₁ first rises through zero at 2.13 eV, but with an ε₂ of 15 that is too damped to count as a plasmon. The lowest zero that is sharp, or has little loss, is the plasmon at 13.82 eV.", "For light polarised across c, the ε₂ of the transitions between bands is already over 1 at 0.3 eV, the lowest energy that is looked at, so no onset is given. A clear window, in which it stays under 1 just above the plasmon, is looked for only where the plasmon lies under 5 eV.", "At 633 nm, by axis, ε is −1.4 + 16i across c and 2.6 + 18i along c. Depending on the polarisation, it reflects 52% across c and 49% along c, a contrast of 2 points by the unrounded values.", "The absorption of a small sphere of it in water has no strong, clear peak between 0.5 and 5 eV, but rises to 49 μm² per μm³ by 5 eV. The sphere's plasmon needs ε₁ near −3.5 and a small ε₂.", "From 1.52 eV to 2.13 eV, ε₁ is negative for one polarisation and positive for another, and that is the widest of several such stretches. But to count as hyperbolic it has to be larger in size than ε₂ in both, and no such range is 0.05 eV wide. Within that stretch it comes nearest at 1.91 eV, where ε is −2.1 + 16i across c and 2.2 + 18i along c."]}, "run_times": {"this_property": ["r²SCAN single point with independent-particle optics (4 atoms, 3,456 k-points, 72 bands, k·p interpolation between the k-points, spin-polarised): 5.0 min on 4 vCPUs (Intel Xeon)."]}}